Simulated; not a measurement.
{"formula": "YCu2Ge2", "space_group": "I4/mmm", "property": "core-level shift in X-ray photoemission", "of": {"line": "Ge 3d", "reference": "germanium, in space group 227"}, "method": {"name": "r²SCAN without spin–orbit coupling, with a core electron lifted to the Fermi level on one atom in a supercell of 40 atoms, and the valence electrons relaxed (ΔSCF). Our own script subtracts the reference crystal's result", "program": "VASP 6.6.1, with our DFT code and pydefect 0.10.1 for a charged supercell's images", "known_error": "In our tests on 43 lines of metals it missed the measured shifts by 0.3 eV on average, and Pd's and Pt's in intermetallics were about 0.6 too high."}, "notes": ["The reference is counted from its valence band's top, so the shift is higher than it would be from its Fermi level, by up to its gap. The reference's hole is corrected for its periodic images, and that is subtracted with it.", "A positive shift is a higher binding energy than the reference's. The initial-state part is from the level's depth in the ground state, and the screening part is positive where the hole is screened less well than in the reference. Satellites, vibrations and surfaces are left out.", "The level's depth is from the crystal's own cell, and the screening part from two runs of the supercell with the same settings, with the hole and without. There the hole's atom is a species of its own, and the others may have softer PAW files.", "The reference was calculated at its measured structure."], "values": {"binding_energy_from_the_fermi_level_eV": 28.79, "binding_energy_shift_eV": -0.57, "initial_state_part_eV": -0.27, "screening_part_eV": -0.3, "counted_from": "the Fermi level", "reference_counted_from": "the valence band's top"}, "structure": {"cell": {"a": 4.033, "c": 10.257}, "sites": [["Y", "2a", 0, 0, 0], ["Cu", "4d", 0, 0.5, 0.25], ["Ge", "4e", 0, 0, 0.3805]], "relaxed_in": "r²SCAN", "starting_structure": "a calculated one from the Materials Project"}, "ground_state": {"method": "r²SCAN", "program": "our DFT code", "energy_above_hull_meV_per_atom": 0, "magnetic_order": "none"}, "run_times": {"this_property": ["Our DFT code, r²SCAN DFPT permittivity and Born charges with their ground state (2 atoms, 9×9×9 k-mesh, further k-points of its own for the field's response): 6 s on 4 vCPUs (AMD EPYC).", "pydefect, image-charge correction: 3 s on 4 vCPUs (AMD EPYC).", "Its runs, timed or not, include those on its reference."]}}